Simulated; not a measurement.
{"formula": "Ca3AsN", "space_group": "Pnma", "property": "elastic stiffness", "method": {"name": "r²SCAN, from the stresses under strains of about 1% with the atoms relaxed, at 0 K", "program": "dft", "known_error": "In our tests of r²SCAN on semiconductors and insulators without moments, the bulk modulus was typically 6% from the measured one (167 crystals), and the shear modulus 4%, mostly too high (57)."}, "notes": ["The constants are the independent ones, in Voigt's notation, with x along a and y in the plane of a and b.", "The first three moduli are a polycrystal's, as Hill's means of Reuss's and Voigt's bounds, and they give the sound speeds and the Debye temperature. The hydrostatic bulk modulus is a single crystal's, in the limit of zero pressure. The minimum conductivity is Cahill's estimate of what vibrations alone would carry in the same solid fully disordered, at high temperature, and isn't the crystal's.", "An elastically stable crystal can still have unstable vibrations.", "The remaining notes are on the crystal's structure and ground state.", "The gap in r²SCAN is typically 20 to 30% too narrow, by our tests."], "values": {"bulk_modulus_GPa": 65.3, "shear_modulus_GPa": 49.5, "young_modulus_GPa": 119, "poisson_ratio": 0.2, "elastically_stable": true, "elastic_constants_GPa": {"C11": 125, "C12": 28.5, "C13": 35.1, "C22": 136, "C23": 37.5, "C33": 125, "C44": 51.1, "C55": 50.4, "C66": 51.8}, "density_g_per_cm3": 3.26, "hydrostatic_bulk_modulus_GPa": 65.3, "bulk_modulus_bounds_GPa": [65.3, 65.3], "shear_modulus_bounds_GPa": [49.4, 49.6], "universal_anisotropy_index": 0.02, "bulk_over_shear_modulus": 1.32, "young_moduli_along_x_y_z_GPa": [112, 122, 109], "linear_compressibilities_along_x_y_z_per_TPa": [5.51, 4.83, 4.99], "longitudinal_sound_speed_km_per_s": 6.35, "transverse_sound_speed_km_per_s": 3.9, "mean_sound_speed_km_per_s": 4.3, "debye_temperature_K": 462, "minimum_lattice_thermal_conductivity_W_per_m_K": 1.0}, "structure": {"cell": {"a": 6.699, "b": 9.502, "c": 6.701}, "sites": [["Ca", "4c", 0.0062, 0.25, 0.0396], ["Ca", "8d", 0.2186, 0.0204, 0.7186], ["As", "4c", 0.4834, 0.25, -0.0019], ["N", "4a", 0, 0, 0]], "relaxed_in": "r²SCAN", "starting_structure": "a measured one from the Crystallography Open Database"}, "ground_state": {"method": "r²SCAN", "program": "dft", "energy_above_hull_meV_per_atom": 0, "magnetic_order": "none"}, "run_times": {"this_property": ["r²SCAN relaxation in a fixed cell for the elastic constants, 7 runs (20 atoms, 54 k-points): from 9 s (1 step) to 21 s (3 steps) on 16 vCPUs (AMD EPYC), summing to 1.9 min."]}}